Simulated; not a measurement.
{"title": "A matched pair for the selective deposition of HfO₂: HfCl₄, with Et₂S as the inhibitor, on Cu(111) and on SiO₂", "precursor": "HfCl₄ [hafnium tetrachloride]", "inhibitor": "Et₂S [diethyl sulfide]", "co-reactant": "H₂O [water]", "series": ["Selective deposition: HfCl₄ [hafnium tetrachloride], after each inhibitor, on two surfaces. The first is bare Cu(111), and the second is amorphous SiO₂ with 4.1 OH per nm²"], "method": "Plane-wave PAW DFT, on periodic slabs. Learned potentials quenched any glass and proposed the poses and paths, and r²SCAN+rVV10 refined the lowest, so it gives the structures, bond lengths and charges. The other functionals' energies are single points on those structures, with hybrids only where the slab has a gap. A lower pose or path may exist, and only a few sorts of first reaction were searched. On a layer those were up to three sorts at what is left of the surface, and one attack on the inhibitor.", "known_errors": "Such calculations failed our test of whether they predict a measured selectivity. A kinetic rule, which we fixed beforehand, turned their energies into a call of growth on one surface, on the other, or with no selectivity. It was right for 22 of 50 published cases (44%), where always saying “no selectivity” is right for 25. Of the 25 selective cases it got 6 and had 3 backwards, and it called 9 of the other 25 selective. Where all the functionals agreed it was right for 19 of 38. On 24 further cases it got 11, as does that same guess. This tests the slabs, the energies and that rule together, and says nothing of any one energy's accuracy. The simpler comparisons of rates that are given here weren't tested themselves, and neither they nor the methods' agreement should be read as a forecast of whether or where a film grows. Each surface is one small, ideal patch, which is taken to stay as it is. A rate is that of the most reactive site that was found, however scarce, so a face with few such sites can seem as reactive as one with many. Steps, grain boundaries, dirt, later reactions, the precursor's decomposition in the gas and the growth of nuclei are left out, so a ratio of first steps' rates isn't a film's selectivity. This method's transition states missed our check against measurements: r²SCAN+rVV10 put 18 of 19, mostly of small molecules on silicon and metals, lower against the gas than experiments do, and was off by 0.38 eV on average (76% of their mean size, or 3.7 decades in a rate at 250 °C), and rev-vdW-DF2 by 0.30 eV (59%). A second check judged r²SCAN+rVV10's mean errors by pass marks that we fixed beforehand. Its measurements are mostly of small molecules, and its desorptions mostly of weakly bound ones, near 200 K. The 55 free-energy barriers to desorption from metals were 22% off, mostly too high, which passes, but is no better than guessing one value for all (rev-vdW-DF2 was 30% off, mostly too low, and misses). Without Au and Ag r²SCAN+rVV10's error is 32%, which would miss. The 31 on bare oxides and graphite were 18% off, which passes (rev-vdW-DF2 was 29% off, and misses). The 20 prefactors of desorption were 1.5 decades off, mostly too high, which only just passes, but is no better than guessing one value for all. The 16 free-energy barriers to a first reaction on metals were 26% off, mostly too low, which misses (rev-vdW-DF2 was 26% off, mostly too low, and misses). The 14 free-energy barriers to a layer's decomposition on metals were 51% off, mostly too high, which misses, and is no better than guessing one value for all (rev-vdW-DF2 was 50% off, and misses). The worst was four times too high, in a perfect layer that left its fragments no free site, and 3 more layers gave no value. The 10 chances that a precursor reacts at a collision were 4.2 decades off, too high in 8, which misses, and is no better than guessing one value for all (rev-vdW-DF2 was 4.0 decades off, too high in 8, and misses). About half of those references are our estimates from the dose that saturates a face, whereas the calculation is for its best site. The 12 chances that H₂ or CH₄ reacts at a collision with a metal were 1.6 decades off, too high in 12, which passes (rev-vdW-DF2 was 1.0 decades off, too high in 10, and passes). The 43 full layers' densities were 27% off, which misses. On metals the outcome was right for 42 of 43 molecules that react on heating, and 18 of 27 that leave whole, which misses. Another 5 of its slowest cases hadn't ended. No rate was checked for a precursor of Mo, Ru or Hf, on a native oxide, or for any precursor on a layer. The SiO₂ slab isn't in its lowest form. The values here count from the slab as it was prepared, unless they say otherwise.", "definitions": "Energies are electronic ones, in eV, with no zero-point term. A binding energy, a top and a reaction energy count from the surface and the molecule apart, and are negative where they lie lower. A reaction's top is its highest saddle, or what stands in for one, and its products may lie higher still. Its barrier is that top above the whole molecule's bound state, as it's given. No barrier was searched between that state and the gas or a path's start, so the desorption barrier is taken as the binding's size. A reaction's values are those of the site where its path was followed, and its product may lie lower at another. A table of the fastest reaction's rates takes each method's own fastest at each temperature. But on a layer each reaction's way in from the gas was followed too, and gives the top where it's the harder step. A layer's loss counts from the intact layer, with any co-reactant apart. It's that of one of the better-held molecules, so a weaker one may go sooner, and the last ones later. A method that has no value for it is given r²SCAN+rVV10's in the fates. Those and the uptakes are a freshly dosed layer's, before any co-reactant. A star marks what is bound to the surface, and ·H a molecule or ligand that has taken up a hydrogen.", "rates": {"about": "Rates are by transition-state theory, from each named method's energies on r²SCAN+rVV10's structures, with a value for each temperature. The spread is the range of the methods' logarithms. rev-vdW-DF2 and optB88-vdW are close kin, so their agreement shows little. Gases are ideal, with their translation, rigid rotation, symmetry number and spin. Calculated vibrations are r²SCAN+rVV10's harmonic ones, of the whole molecule and of the surface's light atoms that it engages. A small imaginary one counts as real, and any under 50 cm⁻¹ is raised to that. Vibrations from the clean face are r²SCAN+rVV10's harmonic ones for the same sort of state without the inhibitor, so they leave out any entropy that crowding takes. Estimated vibrations come from a rule of ours, which turns a gas's rigid motions into soft vibrations and is fitted to calculated ones, so their prefactors are only typical ones. On 919 calculated states, most of them outside that fit, it misses the free energy's thermal part by 12% on average (about 13-fold in a rate at 280 °C), and by far more with bulky ligands, so it's shifted to match a like calculated state where there is one. Every site is taken to cover 0.2 nm², to match the calculated one, to ignore its neighbours and to trap each molecule that strikes it while it's empty. Desorption follows from that by detailed balance. “At once” marks a constant over kT/h, about 10¹³ s⁻¹, where this theory fails and no spread is given. A reaction's rate is how fast an unreacted site is converted for good, if that were its only reaction. A product can fall back until its by-product leaves, or until a further step uses it up, which is assumed to take a second. Only the time that a site spends unreacted is counted, so a rate can exceed that step's. A layer's group that leaves as a molecule counts as lost only once it's in the gas. An H atom that splits off an arriving molecule on a metal is assumed not to return. The rate includes the wait for a molecule, so it can't exceed the collisions, and methods that all reach that limit may still differ on the barrier. Tunnelling, other conformers and a weakly bound molecule's free gliding are left out, so the spread isn't the whole error. These are single steps on an ideal face, and not rates of growth.", "celsius": [150, 250, 350], "pressures_Pa": {"precursor": 10, "inhibitor": 100, "co-reactant": 100}}, "surfaces": {"Cu(111)": {"is": "bare Cu(111)", "work_function_eV": {"r²SCAN+rVV10": 4.93}}, "SiO₂": {"is": "amorphous SiO₂ with 4.1 OH per nm²", "note": "This is one patch of 1.5 nm² of one glass, whose sites differ from each other and from other patches'. It has strained small rings, and hollows about 5 Å deep.", "slab's_band_edges_from_the_vacuum_eV": {"r²SCAN+rVV10": {"highest_filled": -8.15, "lowest_empty": -1.93}, "HSE06-D3(BJ)": {"highest_filled": -9.09, "lowest_empty": -1.75}}}}, "precursor_on_the_clean_surfaces": {"Cu(111)": {"cell": "0.88 nm², 64 atoms before the gas, 4×4 k-points and 510 eV", "whole_molecule": {"held_by": "4 bonds between its Hf and the face's Cu and 3 bonds between its Cl and the face's Cu", "shortest_distances_Å": {"its Hf to the face's Cu": 2.51, "its Cl to the face's Cu": 2.43}, "its_most_stretched_bond": "Hf–Cl, by 8%", "bader_charge_of_the_bound_molecule_e": -0.3, "binding_energy_eV": {"r²SCAN+rVV10": -1.24, "rev-vdW-DF2": -0.72, "optB88-vdW": -0.78, "spread": "0.52 eV (42%)"}, "vibrations": "calculated", "desorption": {"log10_prefactor_per_second_at_250_C": 16.5, "log10_rate_constant_per_second": {"r²SCAN+rVV10": [3.0, 5.6, 7.4], "rev-vdW-DF2": [9.2, 10.6, 11.6], "optB88-vdW": [8.5, 10.1, 11.1], "spread": [6.2, 5.0, 4.2]}}}, "fastest_reaction_by_r²SCAN+rVV10_at_250_C": {"equation": "HfCl₄ → HfCl₃* + Cl*", "doubts": ["Some of these results are doubtful; see the notes after them."], "sort": "scission of its Hf–Cl bond", "lengths_at_its_top_Å": {"Hf–Cl, parting": 2.95}, "bader_charge_of_the_gas's_atoms_at_its_end_e": -0.21, "barrier_eV": {"r²SCAN+rVV10": 0.13, "rev-vdW-DF2": 0.08, "optB88-vdW": 0.08, "spread": "0.05 eV (38%)"}, "top_eV": {"r²SCAN+rVV10": -1.11, "rev-vdW-DF2": -0.64, "optB88-vdW": -0.7, "spread": "0.47 eV (42%)"}, "reaction_energy_eV": {"r²SCAN+rVV10": -1.19, "rev-vdW-DF2": -0.71, "optB88-vdW": -0.77, "spread": "0.48 eV (40%)"}, "vibrations": "calculated", "log10_prefactor_per_second_at_250_C": 12.8, "notes_on_the_results": {"doubts": ["By r²SCAN+rVV10 at 250 °C its product mostly falls back, so its rate rests on the assumed further step, and would be higher if that is quicker, as when its parts move apart on the metal or one of them desorbs."]}}, "log10_rate_of_the_fastest_reaction_per_site_per_second": {"r²SCAN+rVV10": [0.0, -1.4, -3.1], "rev-vdW-DF2": [-4.6, -6.1, -7.0], "optB88-vdW": [-3.9, -5.5, -6.5], "spread": [4.6, 4.7, 3.9]}}, "SiO₂": {"cell": "1.45 nm², 101 atoms before the gas, 1×1 k-points and 540 eV", "whole_molecule": {"held_by": "2 bonds between its Hf and the face's O and 2 hydrogen bonds between its Cl and the face's H", "shortest_distances_Å": {"its Hf to the face's O": 2.32, "its Cl to the face's H": 2.36}, "its_most_stretched_bond": "Hf–Cl, by 6%", "bader_charge_of_the_bound_molecule_e": -0.04, "binding_energy_eV": {"r²SCAN+rVV10": -1.32, "rev-vdW-DF2": -1.03, "optB88-vdW": -1.28, "HSE06-D3(BJ)": -1.36, "ωB97M-V": -1.44, "spread": "0.41 eV (31%)"}, "vibrations": "calculated", "desorption": {"log10_prefactor_per_second_at_250_C": 17.4, "log10_rate_constant_per_second": {"r²SCAN+rVV10": [3.0, 5.7, 7.6], "rev-vdW-DF2": [6.4, 8.5, 9.9], "optB88-vdW": [3.5, 6.2, 8.0], "HSE06-D3(BJ)": [2.5, 5.4, 7.3], "ωB97M-V": [1.6, 4.6, 6.7], "spread": [4.8, 3.9, 3.2]}}}, "fastest_reaction_by_r²SCAN+rVV10_at_250_C": {"equation": "O–H* + HfCl₄ → O–HfCl₃* + HCl", "sort": "exchange of its Cl with the face's O–H", "lengths_at_its_top_Å": {"O–H, parting": 1.39, "H–Cl, forming": 1.43, "Hf–O, forming": 2.1}, "barrier_eV": {"r²SCAN+rVV10": 0.59, "rev-vdW-DF2": 0.57, "optB88-vdW": 0.59, "HSE06-D3(BJ)": 0.63, "ωB97M-V": 0.72, "spread": "0.15 eV (25%)"}, "top_eV": {"r²SCAN+rVV10": -0.73, "rev-vdW-DF2": -0.47, "optB88-vdW": -0.69, "HSE06-D3(BJ)": -0.73, "ωB97M-V": -0.72, "spread": "0.26 eV (36%)"}, "reaction_energy_with_the_by_product_in_the_gas_eV": {"r²SCAN+rVV10": -0.56, "rev-vdW-DF2": -0.43, "optB88-vdW": -0.59, "HSE06-D3(BJ)": -0.66, "ωB97M-V": -0.67, "spread": "0.24 eV (43%)"}, "desorption_barrier_of_the_by_product_eV": {"r²SCAN+rVV10": 0.5, "rev-vdW-DF2": 0.4, "optB88-vdW": 0.49, "HSE06-D3(BJ)": 0.43, "ωB97M-V": 0.49, "spread": "0.10 eV (20%)"}, "vibrations": "calculated", "log10_prefactor_per_second_at_250_C": 12.5}, "log10_rate_of_the_fastest_reaction_per_site_per_second": {"r²SCAN+rVV10": [4.2, 4.1, 4.0], "rev-vdW-DF2": [4.1, 3.7, 3.1], "optB88-vdW": [4.2, 4.1, 4.0], "HSE06-D3(BJ)": [4.2, 4.1, 4.0], "ωB97M-V": [4.1, 4.1, 4.0], "spread": [0.1, 0.4, 0.9]}}}, "inhibitor_on_the_clean_surfaces": {"Cu(111)": {"cell": "0.88 nm², 64 atoms before the gas, 4×4 k-points and 510 eV", "whole_molecule": {"held_by": "2 bonds between its S and the face's Cu", "shortest_distances_Å": {"its S to the face's Cu": 2.3}, "bader_charge_of_the_bound_molecule_e": 0.04, "binding_energy_eV": {"r²SCAN+rVV10": -1.26, "rev-vdW-DF2": -0.95, "optB88-vdW": -0.98, "spread": "0.31 eV (25%)"}, "vibrations": "calculated", "desorption": {"log10_prefactor_per_second_at_250_C": 16.6, "log10_rate_constant_per_second": {"r²SCAN+rVV10": [2.6, 5.3, 7.1], "rev-vdW-DF2": [6.3, 8.3, 9.6], "optB88-vdW": [6.0, 8.0, 9.4], "spread": [3.7, 3.0, 2.5]}}}, "fastest_reaction_by_r²SCAN+rVV10_at_250_C": {"equation": "Et₂S → C₄H₉S* + H*, by C–H scission", "doubts": ["Some of these results are doubtful; see the notes after them."], "sort": "scission of one of its C–H bonds", "lengths_at_its_top_Å": {"C–H, parting": 1.67}, "bader_charge_of_the_gas's_atoms_at_its_end_e": -0.59, "barrier_eV": {"r²SCAN+rVV10": 1.38, "rev-vdW-DF2": 1.44, "optB88-vdW": 1.53, "spread": "0.15 eV (11%)"}, "top_eV": {"r²SCAN+rVV10": 0.12, "rev-vdW-DF2": 0.48, "optB88-vdW": 0.55, "spread": "0.43 eV (358%)"}, "reaction_energy_eV": {"r²SCAN+rVV10": -0.7, "rev-vdW-DF2": -0.23, "optB88-vdW": -0.19, "spread": "0.51 eV (73%)"}, "vibrations": "calculated", "log10_prefactor_per_second_at_250_C": 12.8, "notes_on_the_results": {"doubts": ["By r²SCAN+rVV10 at 250 °C its H could return within a second, so its rate holds only if that H is carried off.", "Its reaction energy is that of a lower form of the product, to which no way was calculated."]}}, "log10_rate_of_the_fastest_reaction_per_site_per_second": {"r²SCAN+rVV10": [-1.6, 0.9, 1.3], "rev-vdW-DF2": [-3.2, -2.3, -1.7], "optB88-vdW": [-3.7, -3.0, -2.2], "spread": [2.1, 3.9, 3.5]}, "other_reactions": [{"equation": "Et₂S → C₂H₅S* + C₂H₅*", "doubts": ["Some of these results are doubtful; see the notes after them."], "r²SCAN+rVV10": {"top_eV": 0.16, "reaction_energy_eV": -1.25}, "notes_on_the_results": {"doubts": ["Its reaction energy is that of a lower form of the product, to which no way was calculated."]}}]}, "SiO₂": {"cell": "1.45 nm², 101 atoms before the gas, 1×1 k-points and 540 eV", "whole_molecule": {"held_by": "2 hydrogen bonds between its S and the face's H", "shortest_distances_Å": {"its S to the face's H": 2.28}, "bader_charge_of_the_bound_molecule_e": 0.1, "binding_energy_eV": {"r²SCAN+rVV10": -0.97, "rev-vdW-DF2": -0.97, "optB88-vdW": -1.18, "HSE06-D3(BJ)": -1.1, "ωB97M-V": -0.96, "spread": "0.22 eV (23%)"}, "vibrations": "calculated", "desorption": {"log10_prefactor_per_second_at_250_C": 16.0, "log10_rate_constant_per_second": {"r²SCAN+rVV10": [5.8, 7.8, 9.1], "rev-vdW-DF2": [5.9, 7.8, 9.1], "optB88-vdW": [3.4, 5.9, 7.5], "HSE06-D3(BJ)": [4.4, 6.6, 8.1], "ωB97M-V": [6.0, 7.9, 9.2], "spread": [2.6, 2.0, 1.7]}}}, "reactions": "None was found, of the sorts that are searched."}}, "inhibitor_layers": {"Cu(111)": {"form": "a layer of C₄H₉S from Et₂S, held by S–Cu and C–Cu bonds (Et₂S → C₄H₉S* + ½ H₂)", "molecules_in_the_cell": 4, "molecules_per_nm2": 2.7, "height_Å": 4.4, "bonds_to_the_face": {"C–Cu": {"for_each_molecule": 1.0, "mean_Å": 2.01}, "S–Cu": {"for_each_molecule": 1.5, "mean_Å": 2.37}}, "share_of_the_face_hidden_from_above": 0.89, "widest_opening_from_above_Å": 1.5, "widest_opening_with_one_missing_Å": 5.0, "energy_of_adding_the_first_eV": {"r²SCAN+rVV10": -0.41, "rev-vdW-DF2": -0.05, "optB88-vdW": -0.04, "spread": "0.37 eV (90%)"}, "loss_by_heat": {"equation": "C₄H₉S* → C₄H₈S + H*", "doubts": ["Some of these results are doubtful; see the notes after them."], "top_eV": {"r²SCAN+rVV10": 1.18, "rev-vdW-DF2": 1.18, "optB88-vdW": 1.29, "spread": "0.11 eV (9%)"}, "reaction_energy_with_the_by_product_in_the_gas_eV": {"r²SCAN+rVV10": 1.43, "rev-vdW-DF2": 1.22, "optB88-vdW": 1.38, "spread": "0.21 eV (15%)"}, "vibrations": "calculated", "log10_rate_per_molecule_per_second": {"r²SCAN+rVV10": [1.0, 3.3, 5.0], "rev-vdW-DF2": [0.9, 3.3, 4.9], "optB88-vdW": [-0.4, 2.2, 4.0], "spread": [1.4, 1.1, 1.0]}, "notes_on_the_results": {"doubts": ["Its molecules also rest on the face by a fully bonded N, O or S. Scissions at that atom weren't searched, so the layer may go far sooner than this."]}}, "loss_by_H₂O": {"equation": "C₄H₉S* + H₂O → Et₂S + OH*", "top_eV": {"r²SCAN+rVV10": 0.17, "rev-vdW-DF2": 0.3, "optB88-vdW": 0.27, "spread": "0.13 eV (76%)"}, "reaction_energy_with_the_by_product_in_the_gas_eV": {"r²SCAN+rVV10": 0.04, "rev-vdW-DF2": 0.07, "optB88-vdW": 0.15, "spread": "0.11 eV"}, "vibrations": "calculated", "log10_rate_per_molecule_per_second": {"r²SCAN+rVV10": [0.5, 0.8, 1.0], "rev-vdW-DF2": [-1.0, -0.4, 0.0], "optB88-vdW": [-0.6, -0.1, 0.2], "spread": [1.5, 1.2, 1.0]}}, "notes_on_the_results": {"doubts": ["At 200 °C, with the inhibitor at 100 Pa and what it gives off at 0.1 Pa, this layer's free energy is about 0.7 eV a cell above that of the clean face, by r²SCAN+rVV10 and a lone molecule's thermal terms. So it would fill only with more of the inhibitor, or less of that gas."]}}, "SiO₂": {"no_layer": "No layer was built, since by r²SCAN+rVV10 the whole molecule leaves within a second even at 100 °C, and no reaction that was found would leave a lasting product within an hour at 1 kPa and up to 400 °C."}}, "precursor_on_a_full_layer": {"Cu(111)": {"note": "These take the layer as given, though r²SCAN+rVV10 doesn't show it to stay at 150 or 250 or 350 °C.", "cell": "1.48 nm², with 164 atoms in the slab and its layer, 2×2 k-points and a cutoff of 510 eV", "doubts": ["Some of these results are doubtful; see the notes after them."], "not_searched": ["The products of an attack at the S that anchors the inhibitor, with a ligand going to the face's Cu didn't keep their bonds as DFT relaxed them."], "whole_molecule": {"held_by": "bonding of its Hf to the face's Cu, bonding of its Hf to an inhibitor's S and bonding of its Cl to the face's Cu", "shortest_distances_Å": {"its Cl to the face's Cu": 2.53, "its Hf to an inhibitor's S": 2.76, "its Hf to the face's Cu": 2.82}, "height_of_its_Hf_above_the_undisturbed_layer's_highest_heavy_atom_Å": -1.1, "bader_charge_of_the_bound_molecule_e": -0.32, "binding_energy_eV": {"r²SCAN+rVV10": -1.12, "rev-vdW-DF2": -0.7, "optB88-vdW": -0.84, "spread": "0.42 eV (38%)"}, "vibrations": "estimated", "desorption": {"log10_prefactor_per_second_at_250_C": 16.8, "log10_rate_constant_per_second": {"r²SCAN+rVV10": [4.2, 6.7, 8.3], "rev-vdW-DF2": [9.2, 10.7, 11.7], "optB88-vdW": [7.5, 9.3, 10.5], "spread": [5.0, 4.0, 3.4]}}}, "fastest_reaction_by_r²SCAN+rVV10_at_250_C": {"equation": "HfCl₄ → HfCl₃* + Cl*", "doubts": ["Its way in between the inhibitors wasn't followed all the way from the gas, and may have a higher point.", "Some of these results are doubtful; see the notes after them."], "sort": "scission of its Hf–Cl bond", "lengths_at_its_top_Å": {"Hf–Cl, parting": 3.6}, "barrier_eV": {"r²SCAN+rVV10": 0.27, "rev-vdW-DF2": 0.33, "optB88-vdW": 0.37, "spread": "0.10 eV (37%)"}, "top_eV": {"r²SCAN+rVV10": -0.85, "rev-vdW-DF2": -0.38, "optB88-vdW": -0.47, "spread": "0.47 eV (55%)"}, "reaction_energy_eV": {"r²SCAN+rVV10": -0.99, "rev-vdW-DF2": -0.46, "optB88-vdW": -0.53, "spread": "0.53 eV (54%)"}, "vibrations": "from the clean face and estimated", "log10_prefactor_per_second_at_250_C": 13.1, "notes_on_the_results": {"doubts": ["By r²SCAN+rVV10 at 250 °C its product mostly falls back, so its rate rests on the assumed further step, and would be higher if that is quicker.", "The search moved inhibitors by up to 2.7 Å across the face, and the energies include that. No barrier to those moves was calculated, so the layer may block more than this shows."]}}, "log10_rate_of_the_fastest_reaction_per_site_per_second": {"r²SCAN+rVV10": [-1.6, -3.4, -4.8], "rev-vdW-DF2": [-7.6, -8.4, -9.0], "optB88-vdW": [-6.7, -7.8, -8.5], "spread": [6.0, 5.0, 4.2]}, "notes_on_the_results": {"doubts": ["The search moved inhibitors by up to 2.8 Å across the face, and the energies include that. No barrier to those moves was calculated, so the layer may block more than this shows."]}}}, "precursor_on_a_layer_with_one_molecule_missing": {"Cu(111)": {"note": "These take the layer as given, though r²SCAN+rVV10 doesn't show it to stay at 150 or 250 or 350 °C.", "cell": "1.48 nm², with 150 atoms in the slab and its layer, 2×2 k-points and a cutoff of 510 eV", "not_searched": ["No further reaction was searched, since in the learned potential the precursor reacts freely with the face itself."], "whole_molecule": {"held_by": "bonding of its Hf to the face's Cu and bonding of its Cl to the face's Cu", "shortest_distances_Å": {"its Cl to the face's Cu": 2.42, "its Hf to the face's Cu": 2.8}, "height_of_its_Hf_above_the_undisturbed_layer's_highest_heavy_atom_Å": -1.2, "bader_charge_of_the_bound_molecule_e": -0.32, "binding_energy_eV": {"r²SCAN+rVV10": -1.58, "rev-vdW-DF2": -1.1, "optB88-vdW": -1.23, "spread": "0.48 eV (30%)"}, "vibrations": "estimated", "desorption": {"log10_prefactor_per_second_at_250_C": 16.8, "log10_rate_constant_per_second": {"r²SCAN+rVV10": [-1.3, 2.2, 4.5], "rev-vdW-DF2": [4.5, 6.9, 8.5], "optB88-vdW": [2.9, 5.6, 7.4], "spread": [5.8, 4.7, 4.0]}}}, "fastest_reaction_by_r²SCAN+rVV10_at_250_C": {"equation": "HfCl₄ → HfCl₃* + Cl*", "doubts": ["Some of these results are doubtful; see the notes after them."], "sort": "scission of its Hf–Cl bond", "lengths_at_its_top_Å": {"Hf–Cl, parting": 3.09}, "barrier_eV": {"r²SCAN+rVV10": 0.15, "rev-vdW-DF2": 0.22, "optB88-vdW": 0.26, "spread": "0.11 eV (73%)"}, "top_eV": {"r²SCAN+rVV10": -1.43, "rev-vdW-DF2": -0.88, "optB88-vdW": -0.97, "spread": "0.55 eV (38%)"}, "reaction_energy_eV": {"r²SCAN+rVV10": -1.54, "rev-vdW-DF2": -0.96, "optB88-vdW": -1.03, "spread": "0.58 eV (38%)"}, "vibrations": "from the clean face and estimated", "log10_prefactor_per_second_at_250_C": 13.1, "notes_on_the_results": {"doubts": ["By r²SCAN+rVV10 at 250 °C its product mostly falls back, so its rate rests on the assumed further step, and would be higher if that is quicker, as when its parts move apart on the metal or one of them desorbs.", "The search moved inhibitors by up to 1.8 Å across the face, and the energies include that. No barrier to those moves was calculated, so the layer may block more than this shows."]}}, "log10_rate_of_the_fastest_reaction_per_site_per_second": {"r²SCAN+rVV10": [-0.2, 0.0, -0.4], "rev-vdW-DF2": [-1.8, -3.6, -5.0], "optB88-vdW": [-2.1, -3.0, -4.4], "spread": [1.9, 3.6, 4.6]}}}, "comparison": {"about": "These are calculated steps on ideal slabs, and no forecast of whether or where a film grows, even where the methods agree. A rule that we built on such steps called 22 of 50 published cases of selective deposition rightly (44%), where always saying “no selectivity” gets 25. What follows comes from the same states as the rates above. The precursor's uptake is how often an empty site gains it for at least a second. Where the bound molecule stays that long, every collision is assumed to count, less any that a calculated saddle before that state turns back. Otherwise it's the collisions times the chance of its likeliest reaction that leaves its central atom there. It has a range where a product can fall back or carry that atom off, or where the whole molecule, if it ignored its neighbours, would fill most sites but leaves within a second, as the further step that uses that state up takes a second or no time. Where r²SCAN+rVV10 has a by-product leave within that second, its calculated exit is the further step, and gives no range. By our own criterion the inhibitor stays where a lone molecule takes the layer's form within 100 s at 100 Pa, and then can't return to the gas within a second. A form that loses an H to a metal, or an acidic one to a bare metallic nitride's N or a metal's adsorbed O (whose hop to the metal is assumed), stays instead unless it's over 0.2 eV uphill in free energy, with that H adsorbed or gone as H₂ at 0.1 Pa, and always where we lack the H's energy. The layer is then taken to be complete, unless heat removes one of its molecules, or takes one over the top of a scission on a metal (other than a β hydrogen's), within a second, which may only thin it, and the precursor then has no rate. Nor has it where a form that wouldn't last crosses such a top, or loses one of two fragments other than H, sooner than it returns to the gas. Otherwise, where no form stays the surface is taken to be clean, though a few molecules may still break there, and where only another form does, whose layer wasn't calculated, the precursor has no rate. A layer is full by our own cut-off on what a further molecule gains, and a missing molecule's site is as it was before the inhibitor came. Further bonds, cross-links and reactions of a molecule's leftover ligands are left out, and only a few sorts of loss were searched. A form that has given off a by-product is assumed not to return, though on a hydroxylated oxide it might, by taking a neighbouring OH's proton.", "the_inhibitor's_fate": {"Cu(111)": {"note": "These leave out a possible way of decomposing, which wasn't searched.", "r²SCAN+rVV10": ["doesn't stay", "thins or decomposes", "doesn't stay"], "rev-vdW-DF2": ["doesn't stay", "doesn't stay", "doesn't stay"], "optB88-vdW": ["doesn't stay", "doesn't stay", "doesn't stay"]}, "SiO₂": {"r²SCAN+rVV10": ["doesn't stay", "doesn't stay", "doesn't stay"], "rev-vdW-DF2": ["doesn't stay", "doesn't stay", "doesn't stay"], "optB88-vdW": ["doesn't stay", "doesn't stay", "doesn't stay"], "HSE06-D3(BJ)": ["doesn't stay", "doesn't stay", "doesn't stay"], "ωB97M-V": ["doesn't stay", "doesn't stay", "doesn't stay"]}}, "log10_of_the_precursor's_uptake_on_Cu(111)_over_that_on_SiO₂": {"without the inhibitor": {"r²SCAN+rVV10": ["-3.0 to 0.0", "-5.5 to 0.0", "-7.1 to 0.0"], "rev-vdW-DF2": ["-8.7 to 0.1", "-9.8 to 0.4", "-10.1 to 0.9"], "optB88-vdW": ["-8.1 to 0.0", "-9.6 to 0.0", "-10.5 to 0.0"], "spread": [5.7, 4.3, 3.4]}}, "at_250_C": {"the inhibitor": "By r²SCAN+rVV10, on Cu(111) the inhibitor thins or decomposes, and on SiO₂ it doesn't stay. On Cu(111) the layer's form lasts only if the H that it loses is carried off. On Cu(111) heat removes a better-held molecule of the layer in about 10^-3 s (C₄H₉S* → C₄H₈S + H*, +1.4 eV). What that leaves can differ from the calculated gap. On Cu(111) H₂O removes a better-held molecule of the layer in about 10^-1 s (C₄H₉S* + H₂O → Et₂S + OH*, +0.0 eV). What that leaves can differ from the calculated gap. By rev-vdW-DF2 and optB88-vdW, on Cu(111) it doesn't stay.", "without the inhibitor": "By r²SCAN+rVV10, on Cu(111) the precursor is taken up by reacting (HfCl₄ → HfCl₃* + Cl*), at about 10^-1 s⁻¹, or at about 10^4 s⁻¹ if that product, which can fall back, is used up at once. On SiO₂ the precursor is taken up by reacting (O–H* + HfCl₄ → O–HfCl₃* + HCl), at about 10^4 s⁻¹. Its calculated uptake is left undecided between the two by all 3 methods."}}, "run_times": {"about": "Measured hours of all the calculations that this pair draws on, most of which other records share. A card is a GPU.", "programs": ["dft", "dft", "PET-MAD-S 1.6.0", "dft-python", "simple-dftd3 1.7"], "r²SCAN+rVV10": {"core_hours": 1069.28}, "rev-vdW-DF2": {"core_hours": 141.49}, "optB88-vdW": {"core_hours": 123.68}, "HSE06-D3(BJ)": {"core_hours": 0.2, "card_hours": 0.03}, "ωB97M-V": {"core_hours": 0.47, "card_hours": 0.06}, "searches, and other runs": {"core_hours": 365.17, "card_hours": 0.12}}}